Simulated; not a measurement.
{"formula": "Ni8AlB2", "space_group": "C2/m", "property": "Bader charges", "method": {"name": "r²SCAN, with Bader's analysis of the density", "program": "our DFT code", "known_error": "In our tests on over 100 crystals, our DFT code's and VASP's mean charges of an element differed by 0.01 e in the median, and by about 0.3 e at most, in perchlorates, where our DFT code's match a calculation with all the electrons."}, "notes": ["A Bader charge is not an oxidation state: in a salt it's usually smaller, and in an alloy it also counts how the atoms share the space.", "Our own script averages the atoms' charges, and gives any maximum of the density on a bond between two like atoms of a non-metal or metalloid to those atoms.", "Electrons between the atoms, as in an electride, count as an atom's unless the density has a maximum there."], "structure": {"cell": {"a": 6.303, "b": 9.264, "c": 3.881, "beta": 105.08}, "sites": [["Ni", "4g", 0, 0.2537, 0], ["Ni", "4i", 0.394, 0, 0.201], ["Ni", "8j", 0.1993, 0.1304, 0.5854], ["Al", "2a", 0, 0, 0], ["B", "4h", 0, 0.316, 0.5]], "relaxed_in": "r²SCAN", "starting_structure": "a calculated one from the Alexandria database"}, "values": {"mean_charges_e": {"Ni": -0.18, "Al": 1.94, "B": -0.25}, "mean_basin_volumes_Å3": {"Ni": 11.2, "Al": 5.5, "B": 7.1}}, "ground_state": {"method": "r²SCAN", "program": "our DFT code", "energy_above_hull_meV_per_atom": 100, "magnetic_order": "none"}, "run_times": {"this_property": ["Our DFT code, r²SCAN single point with Bader charges (11 atoms, 896 k-points): 25 s on 16 vCPUs (Intel Xeon)."]}}